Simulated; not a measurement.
{"formula": "SrMn2F6", "space_group": "P-31m", "property": "electronic permittivity and Born charges", "method": {"name": "HSE06 perturbation theory, with the ions held, on the structure from r²SCAN+U (U = 1.7 eV on Mn), in its magnetic order", "program": "dft", "known_error": "In our tests of HSE06 on 15 magnetic insulators, beside four in which it gave no value or didn't finish, the electronic permittivity was typically 6% from the measured one, and no crystal's mean error was much over 10%, except in two compounds of Eu, whose values were 20 and 51% too high."}, "notes": ["The indices and the reflectance, at normal incidence, hold well below the gap and above the vibrations, and the polarisability is by Clausius and Mossotti's relation. A single permittivity is a mean over directions, and the single index and the reflectance follow from the mean electronic permittivity. The principal indices are listed lowest first, and the birefringence is their spread.", "Tensors have x along a and y in the plane of a and b, and a Born tensor is that of the atom at its site's listed position, with a row for each direction of the field.", "The structure's stability wasn't tested in HSE06.", "The remaining notes are on the crystal's structure and ground state.", "In our tests on five chlorides and bromides, the gap in r²SCAN with a U was up to 1.5 eV too narrow. We have tested no fluoride, whose gap may be several eV too narrow.", "r²SCAN+U can choose the wrong magnetic order, or give one to a crystal that really has none."], "caution": "The crystal's structure or ground state is in some doubt; see the notes after the results.", "structure": {"cell": {"a": 5.555, "c": 5.147}, "sites": [["Sr", "1a", 0, 0, 0], ["Mn", "2d", "1/3", "2/3", 0.5], ["F", "6k", 0.3552, 0, 0.2803]], "relaxed_in": "r²SCAN+U (U = 1.7 eV on Mn)", "starting_structure": "a calculated one from the Alexandria database"}, "values": {"electronic_permittivity": 2.1, "refractive_index": 1.45, "principal_refractive_indices": [1.43, 1.459, 1.459], "birefringence": 0.029, "reflectance_below_the_gap": 0.034, "electronic_polarisability_Å3_per_formula_unit": 8.82, "electronic_permittivity_tensor": [[2.13, 0, 0], [0, 2.13, 0], [0, 0, 2.05]], "born_charges_e": [{"site": "Sr", "mean": 2.47, "tensor": [[2.4, 0, 0], [0, 2.4, 0], [0, 0, 2.61]]}, {"site": "Mn", "mean": 2.23, "tensor": [[2.39, 0, 0], [0, 2.39, 0], [0, 0, 1.92]]}, {"site": "F", "mean": -1.16, "tensor": [[-1.11, 0, -0.36], [0, -1.28, 0], [-0.38, 0, -1.07]]}]}, "ground_state": {"method": "r²SCAN+U", "program": "dft", "energy_above_hull_meV_per_atom": 37, "magnetic_order": "ferromagnetic", "kind_of_order_is_decided_in_this_method": false}, "notes_on_the_results": {"notes": ["The remaining notes are on the crystal's structure and ground state.", "The magnetic order is undecided, since the lowest states are too close to rank with confidence.", "The gap depends on the order: in r²SCAN+U and on the same k-points, another state, with opposed spins and no net moment, has a gap that is 0.29 eV wider."]}, "run_times": {"this_property": ["HSE06 single point (9 atoms, 3×3×3 k-mesh, spin-polarised): 17 s on 16 vCPUs (Intel Xeon).", "HSE06 DFPT permittivity and Born charges with their ground state (9 atoms, 3×3×3 k-mesh, further k-points of its own for the field's response, spin-polarised): 2.0 min on 16 vCPUs (Intel Xeon).", "Together these used 36 vCPU-minutes."]}}